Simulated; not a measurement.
{"conductor": "Ti (hcp)", "boundary": "(20-23)[1-210] symmetric tilt boundary", "disorientation_deg": 79, "series": ["The resistance of grain boundaries in Ti (hcp): symmetric tilt about [1-210]", "The resistance of grain boundaries in Ti (hcp): twins by 180° about the boundary's normal", "The resistance of the (20-23)[1-210] symmetric tilt boundary in hcp conductors"], "method": "Landauer transmission at zero bias between two semi-infinite perfect crystals, from plane-wave PAW DFT in our DFT code, in r²SCAN, PBEsol and LDA, all on one structure. The junction's potential comes from a slab of 110 atoms, with about 15 Å or more of each crystal, k-points that span 38 Å or more, a Gaussian smearing of 0.1 eV and no search for lower electronic states. Each crystal's potential comes from a bulk run of its own. The plane waves fade out smoothly around 360 eV in r²SCAN, 330 eV in PBEsol and 360 eV in LDA. The conductance per area, G, is averaged over the electrons' energies at 300 K, with the atoms at rest, and is summed over 492 inequivalent k-points in r²SCAN, which the program refined. With G₁ and G₂ the perfect crystals' ballistic conductances, the specific resistance is 1/G − (1/G₁ + 1/G₂)/2, a formula that takes the arriving electrons' directions to be randomised. G is both spins' sum, as if they mixed freely in the crystals. 1 fΩ m² is 10⁻¹⁵ Ω m². In r²SCAN, PBEsol and LDA we left out the program's second self-consistent run, at 300 K and on refined k-points.", "structure_found_by": "The clean boundary is flat, ordered and at 0 K. 1,282 trials on interatomic potentials, ranked by the learned potential PET-MAD, proposed its forms. r²SCAN relaxed the best in a periodic bicrystal, whose boundaries are about 13 Å apart, and this is the lowest that ended soundly, or the simplest that ties with it. It was then set between two perfect crystals at r²SCAN's lattice, which were held at the offset of that bicrystal's grains, and r²SCAN relaxed the 25 Å between them again, in a slab with about 7 Å or more of each.", "tests": "On 15 ordered grain boundaries in 11 conductors, 25 Å of each crystal in the slab changed the resistance by at most 0.5%. Relaxing a region about 10 Å thicker around each of those boundaries changed its resistance by at most 2%. As a second code, SIESTA with TBtrans repeated 200 of our smaller ordered boundaries in PBEsol, on the same structures and by the same formula. Of those, 95 had a guest, and 183 were drawn at random. It gave no result on 2 more. Our DFT code's whole resistance differed from SIESTA's by a median 1.3%, and by at most 20%.", "lab_check": "This method missed its lab check. As a share of what measured polycrystals show for each boundary crossed, which is itself uncertain by up to twofold, the median resistance of clean coincidence boundaries was about 90% in Al, 20% in Cu and 20% in Ni. Against less certain measurements it was about 50% in Au and 80% in Mo. Aluminium's coherent twin resisted 9 times as much as in its one measurement, in each of two programs. Earlier studies by this method missed too, as real boundaries in bulk metals resisted more than the calculated ones.", "doubts": ["Some of these results are doubtful; see the notes after them."], "results": {"r²SCAN": {"specific_resistance_fOhm_m2": 1.84, "conductance_per_fOhm_m2": 0.2931, "perfect_crystal's_ballistic_conductance_per_fOhm_m2": 0.636, "percent_of_channels_reflected": 53.9, "specific_resistance_by_spin_fOhm_m2": {"up": 3.72, "down": 3.64}, "program's_estimate_of_the_k_sum's_error_in_the_conductance_percent": 0.8}, "PBEsol": {"specific_resistance_fOhm_m2": 1.69, "conductance_per_fOhm_m2": 0.3117, "perfect_crystal's_ballistic_conductance_per_fOhm_m2": 0.658, "percent_of_channels_reflected": 52.6, "specific_resistance_by_spin_fOhm_m2": {"up": 3.37, "down": 3.37}, "program's_estimate_of_the_k_sum's_error_in_the_conductance_percent": 0.7}, "LDA": {"specific_resistance_fOhm_m2": 1.72, "conductance_per_fOhm_m2": 0.3096, "perfect_crystal's_ballistic_conductance_per_fOhm_m2": 0.663, "percent_of_channels_reflected": 53.3, "specific_resistance_by_spin_fOhm_m2": {"up": 3.45, "down": 3.45}, "program's_estimate_of_the_k_sum's_error_in_the_conductance_percent": 0.7}}, "range_across_methods_as_percent_of_their_mean": 8.7, "resistivity_that_one_such_boundary_across_a_line_every_10_nm_would_add_uOhm_cm": {"r²SCAN": 18.4, "PBEsol": 16.9, "LDA": 17.2}, "copper_calculated_likewise": {"boundary": "Σ5 (210)[001] symmetric tilt boundary", "specific_resistance_fOhm_m2": {"r²SCAN": 0.142, "PBEsol": 0.14, "LAK": 0.146}, "this_boundary's_over_that": {"r²SCAN": 13, "PBEsol": 12}}, "the_boundary": {"about": "In r²SCAN, for the clean boundary in the periodic bicrystal. A bond joins atoms within 3.52 Å. An atom is disturbed if its neighbours lie, as a root mean square, over a tenth of the shortest bond from their places in either grain.", "lattice_constants_A": [2.936, 2.936, 4.638], "energy_J_m2": 0.677, "excess_volume_A3_per_A2": 0.05, "repeat's_area_A2": 35.3, "the_boundary's_plane_is": "no mirror or glide plane", "disturbed_atoms_per_nm2": 25.5, "net_bonds_missing_per_nm2": 0.0, "shortest_distances_A": {"bicrystal": {"Ti–Ti": 2.51}, "bulk": {"Ti–Ti": 2.87}}}, "its_electrons": {"method": "r²SCAN", "percent_reflected_at_0.15_eV_below_the_Fermi_level_at_it_and_0.15_eV_above": [55, 53, 62], "least_and_most_moment_muB": {"Ti": [-0.12, 0.57]}}, "structure": {"repeat_in_the_plane_A": [[2.9357, 0.0, 0.0], [-1.4679, 12.0096, 0.0]], "lower_crystal": {"fills_the_heights_below_A": 0.695, "vectors_A": [[-2.9357, 0.0, 0.0], [1.4679, -12.0096, 0.0], [1.4679, -5.1975, 0.9819]], "atoms_A": [["Ti", -2.202, 12.426, 4.05], ["Ti", -0.734, 11.172, 6.178]]}, "atoms_between_A": [["Ti", 2.202, 3.996, 1.099], ["Ti", 2.202, 1.121, 1.267], ["Ti", -0.734, 10.808, 2.094], ["Ti", -0.734, 7.946, 2.25], ["Ti", 0.734, 5.614, 3.055], ["Ti", 0.734, 2.733, 3.222], ["Ti", 2.202, 0.405, 4.065], ["Ti", 0.734, 9.565, 4.233], ["Ti", -0.734, 7.234, 5.014], ["Ti", 2.202, 4.351, 5.169], ["Ti", 0.734, 2.012, 6.011], ["Ti", -0.734, 11.178, 6.233], ["Ti", 0.734, 8.883, 6.996], ["Ti", 0.734, 5.987, 7.104], ["Ti", 2.202, 3.581, 7.942], ["Ti", 2.202, 0.742, 8.182], ["Ti", -0.734, 7.685, 9.062], ["Ti", -0.734, 10.494, 9.11], ["Ti", 0.734, 5.243, 9.75], ["Ti", 0.734, 2.299, 10.105], ["Ti", 2.202, 0.076, 11.238], ["Ti", -0.734, 6.938, 11.497], ["Ti", 0.734, 9.402, 11.515], ["Ti", 2.202, 4.049, 11.862], ["Ti", 0.734, 1.915, 12.952], ["Ti", 0.734, 5.777, 13.469], ["Ti", -0.734, 10.96, 13.74], ["Ti", -0.734, 8.209, 13.888], ["Ti", 2.202, 3.845, 14.941], ["Ti", 2.202, 1.058, 15.112], ["Ti", 0.734, 6.344, 15.925], ["Ti", 0.734, 9.326, 15.983], ["Ti", -0.734, 11.551, 16.947], ["Ti", 0.734, 2.424, 17.082], ["Ti", 2.202, 4.787, 17.857], ["Ti", -0.734, 7.643, 17.969], ["Ti", 0.734, 9.934, 18.828], ["Ti", 2.202, 0.834, 19.019], ["Ti", 0.734, 3.171, 19.83], ["Ti", 0.734, 6.043, 19.971], ["Ti", -0.734, 8.349, 20.794], ["Ti", -0.734, 11.219, 20.954], ["Ti", 2.202, 1.543, 21.787], ["Ti", 2.202, 4.424, 21.944], ["Ti", 0.734, 6.745, 22.759], ["Ti", 0.734, 9.615, 22.923], ["Ti", -0.734, 11.939, 23.745], ["Ti", 0.734, 2.805, 23.907], ["Ti", 2.202, 5.13, 24.727], ["Ti", -0.734, 8.002, 24.889]], "upper_crystal": {"fills_the_heights_above_A": 25.296, "vectors_A": [[2.9357, 0.0, 0.0], [-1.4679, 12.0096, 0.0], [-1.4679, 5.1975, 0.9819]], "atoms_A": [["Ti", 3.67, -0.416, 16.868], ["Ti", 2.202, 0.837, 18.995]]}}, "notes_on_the_results": {"doubts": ["In PBEsol and LDA: the program warned of lost moment."]}, "run_times": ["r²SCAN relaxation between two leads, in our DFT code (78 atoms): 26 s on one H100.", "r²SCAN transmission in our DFT code (110 atoms): 176 s on one H100.", "PBEsol transmission in our DFT code (110 atoms): 162 s on one H100.", "LDA transmission in our DFT code (110 atoms): 171 s on one H100."]}